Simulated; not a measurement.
{"formula": "Nb4AuC2S", "space_group": "P-6m2", "property": "orbital make-up of the electronic states", "method": {"name": "r²SCAN, with Löwdin's projections of the states", "program": "our DFT code", "known_error": "In our tests on 61 crystals, our DFT code and VASP agreed within 0.05 eV on a centre and 1 point on a share nine times in ten, but another choice of orbitals often changes a share by 10 to 60% of itself, and typically moves a centre by 0.1 eV, or by 0.3 for an early metal's d and 0.7 for a metal's p."}, "notes": ["Our DFT code projects the states on free atoms' orbitals, made orthogonal by Löwdin's method, and our own script averages over energy, so counts and shares are approximate.", "A shell's centre is the mean energy of the middle 80% of its filled states, over all its element's atoms, and its marks are the means around their 10% and 90% points. Its count includes its share of the bonds, so a formally empty shell has one too.", "Energies are from the Fermi level, and states are counted down to −12 eV, or −17 for Nb 4d, C 2p and S 3p. A shell may have gaps between its marks, so its centre is a mean and needn't be a level. Weight in a distant band can pull a mark far out, and the centre too.", "Densities of states are of both spins, and are converged to about 5%, except beside narrow peaks and in dips. Those at the Fermi level are averaged over about 0.1 eV, so beside a steep edge they take in its tail.", "The rest of the states lies in shells that aren't named, such as most elements' outer s, or in no orbital, as between the atoms. Most metals' empty p shells aren't projected on, so their neighbours' counts and shares take in part of that weight.", "These states are calculated without spin–orbit coupling, which would split Au 5d."], "structure": {"cell": {"a": 3.265, "c": 12.454}, "sites": [["Nb", "2g", 0, 0, 0.3585], ["Nb", "2h", "1/3", "2/3", 0.1771], ["Au", "1a", 0, 0, 0], ["C", "2i", "2/3", "1/3", 0.2631], ["S", "1d", "1/3", "2/3", 0.5]], "relaxed_in": "r²SCAN", "starting_structure": "a calculated one from the Open Quantum Materials Database"}, "values": {"filled_shells": {"Nb 4d": {"electrons_per_atom": 4.1, "centre_eV": -3.63, "lower_mark_eV": -8.6, "upper_mark_eV": -0.7}, "Au 5d": {"electrons_per_atom": 9.6, "centre_eV": -4.6, "lower_mark_eV": -5.7, "upper_mark_eV": -2.9}, "C 2p": {"electrons_per_atom": 3.2, "centre_eV": -4.77, "lower_mark_eV": -6.2, "upper_mark_eV": -3.4}, "S 3p": {"electrons_per_atom": 4.5, "centre_eV": -5.92, "lower_mark_eV": -7.7, "upper_mark_eV": -3.4}}, "states_at_the_fermi_level_per_eV_per_atom": 0.37, "mean_states_per_eV_per_atom_in_ranges_from_the_fermi_level": {"−1.5 to 0 eV": 0.44, "−0.3 to 0 eV": 0.34, "0 to 0.3 eV": 0.36, "0 to 1.5 eV": 0.54}, "shares_at_the_fermi_level_percent": {"Nb 4d": 78, "C 2p": 5, "Au 5d": 5, "S 3p": 4, "the rest": 10}, "states_at_the_fermi_level_per_eV_per_atom_of_its_element": {"Nb 4d": 0.57, "Au 5d": 0.14, "C 2p": 0.071, "S 3p": 0.1}}, "ground_state": {"method": "r²SCAN", "program": "our DFT code", "energy_above_hull_meV_per_atom": 0, "magnetic_order": "none"}, "notes_on_the_results": {"notes": ["Within 1.5 eV of the Fermi level the density of states, per eV and atom and averaged over about 0.1 eV, is highest (0.85) at the upper end of that range. Within 1.5 eV of the Fermi level it is lowest (0.24) at −1.35 eV."]}, "run_times": {"this_property": ["Our DFT code, r²SCAN single point with density of states (8 atoms, 507 k-points, 3,174-point k-mesh for the density of states): 53 s on 4 vCPUs (AMD EPYC)."]}}